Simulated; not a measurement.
{"formula": "Ba4Nb4O11", "space_group": "Cmmm", "property": "magnetic ground state among collinear orders", "method": {"name": "r²SCAN", "program": "dft", "known_error": "On oxides and halides that come out as metals without a U in our tests, it told rightly whether a magnet has a net moment or is an antiferromagnet in 25 of 44, and gave moments to 32 of 38 that have no magnetic order. Its competing phases and elements may have used any of our builds. Put on one zero, their energies agreed within 0.13 meV per atom in nine of ten, but about one magnetic run in fifty ended in another state."}, "notes": ["The moments are spins alone, and a site's is that within a sphere whose radius is about 0.4 of its atom's shortest bond.", "A label such as Nb2 counts that element's sites, in the structure's order.", "Without a U, r²SCAN can turn an insulating oxide or halide with moments into a metal.", "r²SCAN can give a metal moments that are too large, or that the real one lacks, and can choose the wrong order."], "caution": "Some of these results are doubtful; see the notes after them.", "structure": {"cell": {"a": 8.184, "b": 8.239, "c": 8.186}, "sites": [["Ba", "8o", 0.2508, 0, 0.2497], ["Nb", "4i", 0, 0.2503, 0], ["Nb", "4j", 0, 0.2506, 0.5], ["O", "2a", 0, 0, 0], ["O", "2b", 0.5, 0, 0], ["O", "2c", 0.5, 0, 0.5], ["O", "4e", 0.25, 0.25, 0], ["O", "4f", 0.25, 0.25, 0.5], ["O", "8n", 0, 0.2467, 0.2512]], "relaxed_in": "r²SCAN", "starting_structure": "a calculated one from the Open Quantum Materials Database"}, "values": {"magnetic_order": "antiferromagnetic", "kind_of_order_is_decided_in_this_method": false, "net_moment_μB_per_formula_unit": 0.0, "site_moments_μB": {"Nb2": [0.29, -0.29]}, "list_of_orders": [{"order": "spins opposed in none of the bridged Nb2–Nb2 pairs at 4.10 Å, none of the other Nb2–Nb2 pairs at 4.11 Å, none of the bridged Nb2–Nb2 pairs at 4.12 Å and all of the Nb2–Nb2 pairs at 8.18 Å", "energy_meV_per_magnetic_atom": -3.7}, {"order": "the ground state's order (spins opposed in none of the bridged Nb2–Nb2 pairs at 4.10 Å, all of the other Nb2–Nb2 pairs at 4.11 Å, all of the bridged Nb2–Nb2 pairs at 4.12 Å and all of the Nb2–Nb2 pairs at 8.18 Å)", "energy_meV_per_magnetic_atom": -1.0}, {"order": "parallel spins", "energy_meV_per_magnetic_atom": 0}]}, "ground_state": {"method": "r²SCAN", "program": "dft", "energy_above_hull_meV_per_atom": 93}, "notes_on_the_results": {"notes": ["By their coarse meshes of k-points, the list's energies can be several meV off.", "The magnetic order is undecided, since the lowest states are too close to rank with confidence. One of them has a net moment of 1.1 μB per formula unit, and the values are for another. Spins are parallel out to 4.09 Å, and opposed in all of the Nb2–Nb2 pairs at 4.11 Å and in all at 4.13 Å. The pairs that O bridges at over 140° are Nb–O–Nb at 4.09 Å (180°), all parallel; and Nb–O–Nb at 4.11 Å (180°), all opposed.", "This is the lowest state found from ten collinear starts. The list's distances and energies, per magnetic atom, are from rougher runs with fewer k-points, on the structure relaxed from parallel spins. With the two compared states relaxed and with the full k-points, this state lies 1.3 meV per magnetic atom below parallel spins. The order that is lowest in the list has no final run to set against this one, so the pattern of the opposed spins is in doubt. The list leaves out further states, from +5.0 up. The atoms that count as magnetic here are half of the Nb."]}}